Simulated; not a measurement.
{"formula": "CaBi2HfO6", "space_group": "R3", "property": "refractive index and optical absorption", "method": {"name": "r²SCAN with spin–orbit coupling, by independent particles, with the shift that would give HSE06's gap without the coupling, and without excitons, local fields or phonons", "program": "dft", "known_error": "In our tests it missed 15 measured gaps of compounds of Tl, Pb or Bi by 0.4 eV on average, mostly too low, and eight refractive indices were 4% too high."}, "notes": ["Each transition is smeared by 0.1 eV, which limits how well an onset is placed.", "The remaining notes are on the crystal's structure and ground state.", "With spin–orbit coupling a gap in r²SCAN is usually too narrow, so it needn't be nearer the real one than the gap without."], "structure": {"cell": {"a": 5.913, "c": 14.847}, "sites": [["Ca", "3a", 0, 0, 0], ["Bi", "3a", 0, 0, 0.2172], ["Bi", "3a", 0, 0, 0.7148], ["Hf", "3a", 0, 0, 0.5053], ["O", "9b", 0.0123, 0.4195, 0.78], ["O", "9b", 0.0284, 0.7519, 0.6079]], "relaxed_in": "r²SCAN", "starting_structure": "a calculated one from the Alexandria database"}, "values": {"refractive_index_at_long_wavelengths": 2.26, "electronic_permittivity": 5.11, "refractive_index_at_589_nm": 2.36, "refractive_index_at_589_nm_by_polarisation": {"across c": 2.38, "along c": 2.31}, "birefringence_at_long_wavelengths": 0.056, "birefringence_at_589_nm": 0.075, "abbe_number": 16, "onset_of_direct_absorption_at_1_per_μm_eV": 3.75, "onset_above_band_gap_eV": 0.05, "onset_of_direct_absorption_at_10_per_μm_eV": 3.84, "direct_absorption_at_589_nm_per_μm": 0, "efficiency_of_an_ideal_solar_cell_0.5_μm_thick_by_direct_absorption_percent": 0.4}, "ground_state": {"method": "r²SCAN", "program": "dft", "energy_above_hull_meV_per_atom": 54, "magnetic_order": "none"}, "notes_on_the_results": {"notes": ["Every transition is moved up by 0.69 eV, which without the coupling would make the least direct gap 4.37 eV, as in HSE06. The coupling narrows r²SCAN's least direct gap by 0.62 eV, to 3.06 eV, which the shift makes 3.75 eV. It narrows r²SCAN's band gap by 0.58 eV, and the same change turns the 4.28 eV in HSE06 into 3.70 eV.", "Up to 11 eV, the mean ε₂, smoothed by 0.1 eV, has peaks of 4.0 at 4.5 eV, 6.4 at 6.0 eV and 6.3 at 7.3 eV.", "Without the coupling, by the same functional and shift, absorption would reach 1 per μm at 4.37 eV, which is 0.09 eV above its band gap of 4.28 eV; the index at 589 nm would be 2.29; the Abbe number would be 21.7; a film's efficiency would be 0.0%.", "The remaining notes are on the crystal's structure and ground state.", "Without spin–orbit coupling, a wide gap in r²SCAN of an oxide of Bi is typically within about 10% of the measured edge of absorption."]}, "run_times": {"this_property": ["r²SCAN single point (10 atoms, 4×4×4 k-mesh): 7 s on 4 vCPUs (AMD EPYC).", "HSE06 single point with band energies (10 atoms, 50 k-points, bands at 3 k-points): 21 s on 16 vCPUs (AMD EPYC).", "r²SCAN+SOC single point with band energies (10 atoms, 4×4×4 k-mesh, with a search for the band edges over many further k-points): 9 s on 16 vCPUs (AMD EPYC).", "r²SCAN+SOC single point with independent-particle optics (10 atoms, 6×6×6 k-mesh, 18×18×18 k-mesh for the optics, 186 bands): 10 min on 16 vCPUs (AMD EPYC).", "r²SCAN single point with independent-particle optics (10 atoms, 6×6×6 k-mesh, 18×18×18 k-mesh for the optics, 93 bands): 65 s on 16 vCPUs (AMD EPYC).", "r²SCAN single point with independent-particle optics (10 atoms, 5×5×5 k-mesh, 93 bands, k·p interpolation between the k-points): 42 s on 4 vCPUs (AMD EPYC).", "Together these used 3.3 vCPU-hours."]}}